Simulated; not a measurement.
{"formula": "Ca2ZrRuO6", "space_group": "P2_1/c", "property": "electric field gradients and quadrupole couplings", "method": {"name": "r²SCAN", "program": "dft", "known_error": "In our tests on 74 crystals, none a known magnet or with a U, 83 quadrupole couplings lay typically 10% from the measured ones, but small ones can be far off, and in four salts with nearly degenerate d orbitals Fe's Mössbauer splittings were mostly 1.6 to 3 times too large."}, "notes": ["The gradients are for atoms at rest. Vzz is the tensor's principal value of largest size. A coupling is the size of eQVzz/h, for the isotope's tabulated quadrupole moment Q (Stone, IAEA, INDC(NDS)-0833, 2021). A site's number counts its element's sites in the structure's order.", "The gradients are those of the magnetic state, whose order, uneven filling of the orbitals or slight distortion can give a site a gradient or an asymmetry that the structure's symmetry forbids. Where it makes a site's atoms differ, the largest is given. An NQR line leaves out the hyperfine field of that order, which would split it.", "The remaining notes are on the crystal's structure and ground state.", "Without a U, r²SCAN can turn an insulating oxide or halide with moments into a metal.", "r²SCAN can give a metal moments that are too large, or that the real one lacks, and can choose the wrong order."], "caution": "Some of these results are doubtful; see the notes after them.", "structure": {"cell": {"a": 5.487, "b": 5.652, "c": 9.482, "beta": 124.36}, "sites": [["Ca", "4e", 0.2682, 0.0554, 0.7527], ["Zr", "2a", 0, 0, 0], ["Ru", "2d", 0.5, 0, 0.5], ["O", "4e", 0.1595, 0.029, 0.2572], ["O", "4e", 0.2564, 0.6982, 0.0492], ["O", "4e", 0.3543, 0.2066, 0.0509]], "relaxed_in": "r²SCAN", "starting_structure": "a calculated one from the Alexandria database"}, "values": {"sites": {"Ca": {"Vzz_1e21_V_per_m2": -2.13, "asymmetry": 0.11, "isotope": "43Ca", "quadrupole_coupling_size_MHz": 2.1, "highest_NQR_line_MHz": 0.449}, "Zr": {"Vzz_1e21_V_per_m2": -1.96, "asymmetry": 0.88, "isotope": "91Zr", "quadrupole_coupling_size_MHz": 8.32, "highest_NQR_line_MHz": 2.24}, "Ru": {"Vzz_1e21_V_per_m2": 16.8, "asymmetry": 0.36, "isotope": "101Ru", "quadrupole_coupling_size_MHz": 187, "highest_NQR_line_MHz": 54.7}, "O1": {"Vzz_1e21_V_per_m2": 5.76, "asymmetry": 0.27, "Vzz_axis": "towards a neighbouring Ru", "isotope": "17O", "quadrupole_coupling_size_MHz": 3.57, "highest_NQR_line_MHz": 1.06}, "O2": {"Vzz_1e21_V_per_m2": 5.42, "asymmetry": 0.45, "Vzz_axis": "towards a neighbouring Ru", "isotope": "17O", "quadrupole_coupling_size_MHz": 3.36, "highest_NQR_line_MHz": 0.971}, "O3": {"Vzz_1e21_V_per_m2": 5.69, "asymmetry": 0.22, "Vzz_axis": "towards a neighbouring Ru", "isotope": "17O", "quadrupole_coupling_size_MHz": 3.52, "highest_NQR_line_MHz": 1.05}}}, "ground_state": {"method": "r²SCAN", "program": "dft", "energy_above_hull_meV_per_atom": 21, "magnetic_order": "ferromagnetic"}, "notes_on_the_results": {"notes": ["By Löwdin's projections, O1's p orbital along the axis of Vzz holds 1.56 electrons, and the two across it 1.71 each on average; O2's p orbital along the axis of Vzz holds 1.57 electrons, and the two across it 1.71 each on average; O3's p orbital along the axis of Vzz holds 1.56 electrons, and the two across it 1.72 each on average. These counts move charge from anions to cations, so they compare only between sites with like neighbours, and to about 0.03 electron. In our tests an imbalance of under 0.2 electron followed the gradient poorly.", "At Ca, Zr and Ru, a coarser mesh of k-points may change the gradient by up to a quarter, or by 0.04 × 10²¹ V/m² where it is small.", "Where the asymmetry is near 1, Vzz's sign and axis say little.", "The remaining notes are on the crystal's structure and ground state.", "The ground state leaves out spin–orbit coupling, which is strong on Ru, and can change or remove the moments, and with them the order and any gap."]}, "run_times": {"this_property": ["r²SCAN single point with electric field gradients, 2 runs (20 atoms, spin-polarised): 60 s (378 k-points) and 3.0 min (768 k-points) on 16 vCPUs (AMD EPYC).", "r²SCAN single point (20 atoms, 512 k-points, spin-polarised): 2.0 min on 16 vCPUs (AMD EPYC).", "Together these used 95 vCPU-minutes."]}}